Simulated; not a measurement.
{"formula": "LaY2Mg6", "space_group": "P6/mmm", "property": "plasma frequency and Fermi velocity", "method": {"name": "r²SCAN", "program": "The DFT code and BoltzTraP2 26.3.1", "known_error": "In our tests on 28 metals, its plasma frequencies missed the measured ones by 13% in the median and were mostly too high, most of all in the magnets Fe and FeSn, at 1.7 and 2.6 times the measured."}, "notes": ["BoltzTraP2 interpolated the bands from 196 irreducible k-points. The sums over the Fermi surface are at 300 K, without spin–orbit coupling. The plasma frequency is Drude's, unscreened. All electrons are taken to have one mean free path λ, which isn't calculated. Correlations that make electrons heavier are left out."], "structure": {"cell": {"a": 9.124, "c": 3.381}, "sites": [["La", "1a", 0, 0, 0], ["Y", "2c", "1/3", "2/3", 0], ["Mg", "6k", 0.3383, 0, 0.5]], "relaxed_in": "r²SCAN", "starting_structure": "a calculated one from the Alexandria database"}, "values": {"plasma_frequency_eV": 3.74, "rms_fermi_velocity_1e5_m_per_s": 4.36, "resistivity_times_mean_free_path_1e-16_ohm_m2": 16.3, "lowest_plasma_frequency_eV": 3.1, "highest_plasma_frequency_eV": 4.77, "resistivity_times_mean_free_path_along_best_axis_1e-16_ohm_m2": 10.1, "resistivity_times_mean_free_path_along_worst_axis_1e-16_ohm_m2": 23.5}, "ground_state": {"method": "r²SCAN", "program": "dft", "energy_above_hull_meV_per_atom": 41, "magnetic_order": "none"}, "notes_on_the_results": {"notes": ["The plasma frequency is 3.10 eV in the ab plane and 4.77 along c, with a root mean square of 3.74. On their own k-mesh, these sums have 0.76 states per eV and atom at the Fermi level.", "The resistivity times λ is 23.5 × 10⁻¹⁶ Ω m² in the ab plane and 10.1 along c, with a harmonic mean of 16.3."]}, "run_times": {"this_property": ["r²SCAN single point with band energies (9 atoms, 300 k-points, bands at 40 k-points): 16 s on 4 vCPUs (AMD EPYC).", "r²SCAN single point with band energies, 4 runs (9 atoms, 300 k-points): from 8 s (bands at 100 k-points) to 14 s (bands at 320 k-points) on 16 vCPUs (AMD EPYC), summing to 44 s.", "BoltzTraP2, band interpolation and Boltzmann transport, 3 runs (9 atoms, 10 bands): from 3 s (40 irreducible k-points) to 4 s (100 irreducible k-points) on 4 vCPUs (AMD EPYC), summing to 10 s.", "Together these used 13 vCPU-minutes."]}}